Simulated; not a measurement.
{"formula": "Cs2PtC2", "space_group": "P-3m1", "property": "electric field gradients and quadrupole couplings", "method": {"name": "r²SCAN", "program": "dft", "known_error": "In our tests on 74 crystals, 83 quadrupole couplings of various elements lay typically 10% from the measured ones, and within 25% four times in five, though small ones can be far off."}, "notes": ["The gradients are for atoms at rest. Vzz is the tensor's principal value of largest size. A coupling is the size of eQVzz/h, for the isotope's tabulated quadrupole moment Q (Stone, IAEA, INDC(NDS)-0833, 2021).", "Spin–orbit coupling is left out, which can move the gradients at and beside Pt. In our tests it moved some heavy elements' by next to nothing, and Bi's in Bi₂Se₃ by over half.", "The remaining notes are on the crystal's structure and ground state.", "In an intermetallic compound, boride, carbide or silicide of a transition metal, the gap in r²SCAN can be too wide as well as too narrow.", "With spin–orbit coupling a gap in r²SCAN is usually too narrow, so it needn't be nearer the real one than the gap without."], "structure": {"cell": {"a": 5.69, "c": 5.216}, "sites": [["Cs", "2d", "1/3", "2/3", 0.2757], ["Pt", "1a", 0, 0, 0], ["C", "2c", 0, 0, 0.3786]], "relaxed_in": "r²SCAN", "starting_structure": "a measured one from the Crystallography Open Database"}, "values": {"sites": {"Cs": {"Vzz_1e21_V_per_m2": 11.4, "asymmetry": 0.0, "Vzz_axis": "along c", "isotope": "133Cs", "quadrupole_coupling_size_MHz": 0.948, "highest_NQR_line_MHz": 0.203}, "Pt": {"Vzz_1e21_V_per_m2": null}, "C": {"Vzz_1e21_V_per_m2": -4.55, "asymmetry": 0.0}}}, "ground_state": {"method": "r²SCAN", "program": "dft", "energy_above_hull_meV_per_atom": 0, "magnetic_order": "none"}, "notes_on_the_results": {"notes": ["In 10²¹ V/m², Vzz comes out as −90.3 (asymmetry 0.00) at Pt. That isn't given as a value, since it's what is left of large parts that cancel, on which our codes have disagreed."]}, "run_times": {"this_property": ["r²SCAN single point with electric field gradients (5 atoms, 336 k-points): 4 s on 4 vCPUs (AMD EPYC)."]}}